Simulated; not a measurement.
{"formula": "YZr2B6", "space_group": "P6/mmm", "property": "optical response and colour of a metal", "method": {"name": "r²SCAN", "program": "dft", "known_error": "In our tests on 21 metals, its reflectance near 633 nm missed the measured one by 4 percentage points in the median, but by 19 to 28 in copper, TiN and AuAl₂, and in an earlier test by 38 in VN."}, "notes": ["The spectrum is that of independent particles, without local fields or spin–orbit coupling. The free electrons' damping isn't calculated, but taken as 0.1 eV. The transitions between bands are smeared by 0.1 eV, and their lifetimes, which would smooth peaks and dips, are left out.", "A reflectance is a flat surface's at normal incidence, and the colour is that of its mirror reflection in daylight. They and ε are means over polarisations. The film is free-standing and has that mean ε, and the sunlight is AM1.5G. The sphere is far smaller than the wavelength, and a value for a range is a mean over photon energy.", "The lowest plasmon is taken as the first energy at which ε₁ rises through zero with an ε₂ under 2, or under 5 if that zero is sharp. The strongest peak of energy loss can lie far higher. Over 8 eV ε₁ often grazes zero, so the plasmon can be many eV wide, and another zero could have counted. Its energy hasn't been tested against measurement."], "values": {"unscreened_plasma_energy_of_free_electrons_eV": 5.06, "least_unscreened_plasma_energy_over_polarisations_eV": 4.79, "polarisation_of_plasmon_and_onset": "none, as they are those of the mean ε", "lowest_plasmon_eV": 19.87, "interband_onset_eV": null, "reflectance_percent": {"450 nm": 44, "550 nm": 48, "633 nm": 45, "650 nm": 44}, "permittivity_at_633_nm": {"ε1": 9.3, "ε2": 16}, "interband_ε2": {"0.5 eV": 5.8, "0.75 eV": 8.8, "1 eV": 6.9, "1.25 eV": 8.6, "1.5 eV": 12, "2 eV": 16, "3 eV": 14, "5 eV": 9.1}, "colour_CIELAB": {"L*": 74, "a*": -4, "b*": 2, "C*": 5}, "sunlight_absorbed_by_an_opaque_piece_percent": 51, "daylight_through_a_10_nm_film_percent": 25, "width_of_hyperbolic_range_eV": 0.0, "absorption_of_a_small_sphere_in_water_um2_per_um3": {"400 to 700 nm": 13, "700 to 1350 nm": 8.3}, "mean_interband_ε2_from_800_to_2500_nm": 8.3}, "structure": {"cell": {"a": 5.561, "c": 3.645}, "sites": [["Y", "1a", 0, 0, 0], ["Zr", "2c", "1/3", "2/3", 0], ["B", "6k", 0.3379, 0, 0.5]], "relaxed_in": "r²SCAN", "starting_structure": "a calculated one from the Alexandria database"}, "ground_state": {"method": "r²SCAN", "program": "dft", "energy_above_hull_meV_per_atom": 18, "magnetic_order": "none"}, "notes_on_the_results": {"notes": ["The free electrons' plasma energy is 5.06 eV (5.2 across c and 4.8 along c). The mean ε₁ first rises through zero at 1.14 eV, but with an ε₂ of 9.4 that is too damped to count as a plasmon. The lowest zero that is sharp, or has little loss, is the plasmon at 19.87 eV.", "Up to 8 eV, the mean ε₂ of the transitions between bands has a local peak of 18 at 2.3 eV. It is already over 1 at 0.3 eV, the lowest energy that is looked at, so no onset is given. A clear window, in which it stays under 1 just above the plasmon, is looked for only where the plasmon lies under 5 eV.", "At 633 nm, depending on the polarisation, it reflects 46% across c and 42% along c, a contrast of 4 points.", "Between 0.5 and 5 eV, a small sphere of it in water absorbs with its most prominent peak at 1.09 eV, where its cross-section for each volume is 12 μm² per μm³ and ε is −3.3 + 9.0i for the polarisation that absorbs most. By 5 eV that cross-section has risen further, to 42. The sphere's plasmon needs ε₁ near −3.5 and a small ε₂.", "From 4.15 eV to 4.52 eV, ε₁ is negative for one polarisation and positive for another, and that is the widest of several such stretches. But to count as hyperbolic it has to be larger in size than ε₂ in both, and no such range is 0.05 eV wide. Within that stretch it comes nearest at 4.32 eV, where ε is 1.2 + 8.4i across c and −1.1 + 10i along c."]}, "run_times": {"this_property": ["r²SCAN single point with independent-particle optics (9 atoms, 768 k-points, 48 empty bands, k·p interpolation between the k-points): 13 min on 4 vCPUs (AMD EPYC)."]}}